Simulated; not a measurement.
{"material": "amorphous W₅₈B₃₇Co₅", "nominal_atomic_percent": {"B": 37.0, "Co": 5.0, "W": 58.0}, "how_its_cells_were_made": "The learned potential PET-OMat-S 1.0 cooled 6 melts of about 100 atoms (starting temperature 4500 K) at 120 K/ps, with its pressure corrected to DFT's, to 45% of their starting temperature, and then to 300 K in a few ps. VASP, in r²SCAN at one k-point, with collinear spin from a ferromagnetic start, then relaxed each glass's atoms and volume at 0 K. So fast a quench leaves more disorder than a real glass has, and the composition may really crystallise or unmix.", "cell": "Number 4 of 6. One cell's values scatter about the glass's.", "atoms_in_the_cell": {"B": 37, "Co": 5, "W": 58}, "structure": {"method": "A learned potential's quench, relaxed in r²SCAN by VASP.", "cubic_cell_side_angstrom": 10.655, "positions_angstrom": {"B": [[8.09, 5.24, 4.6], [8.73, 9.26, 1.74], [4.07, 0.73, 6.96], [9.99, 3.05, 3.34], [9.55, 5.29, 10.08], [3.79, 4.69, 4.36], [7.35, 0.9, 10.63], [10.28, 6.71, 4.39], [6.38, 1.97, 0.86], [7.59, 0.37, 6.46], [8.14, 10.29, 4.9], [7.93, 5.46, 0.16], [0.97, 0.47, 10.63], [0.89, 2.23, 6.63], [1.56, 10.46, 9.03], [4.56, 5.95, 8.7], [6.82, 6.67, 7.05], [4.92, 8.52, 4.91], [4.64, 2.38, 0.89], [1.17, 10.22, 4.39], [8.49, 2.61, 6.82], [8.61, 4.06, 3.58], [3.82, 7.45, 7.98], [1.86, 4.1, 1.24], [2.07, 6.9, 3.04], [2.6, 6.04, 4.5], [7.58, 3.14, 8.21], [9.99, 7.49, 7.35], [3.77, 1.08, 1.81], [4.71, 7.7, 3.34], [5.21, 8.61, 10.53], [10.03, 6.48, 2.7], [6.51, 9.06, 4.18], [0.81, 3.8, 7.52], [5.57, 6.37, 2.59], [4.63, 4.27, 7.85], [4.16, 0.9, 8.81]], "Co": [[6.56, 1.96, 6.96], [8.81, 6.44, 6.04], [5.75, 7.8, 8.47], [3.09, 6.94, 9.92], [4.09, 9.07, 6.66]], "W": [[5.49, 1.89, 3.0], [7.78, 2.08, 4.66], [4.25, 6.18, 6.13], [9.37, 4.57, 7.99], [0.45, 2.25, 1.48], [5.6, 6.52, 0.21], [0.94, 1.9, 4.32], [8.32, 0.89, 8.55], [1.76, 8.14, 7.57], [3.63, 5.5, 2.13], [2.83, 1.63, 10.45], [7.73, 5.86, 2.41], [9.79, 4.58, 1.5], [7.29, 0.02, 2.68], [4.54, 9.95, 3.0], [3.09, 2.99, 2.89], [8.6, 8.14, 3.72], [5.91, 4.39, 3.8], [0.87, 4.02, 9.87], [6.44, 8.35, 1.87], [2.86, 2.61, 7.95], [9.51, 0.25, 0.49], [1.22, 8.88, 10.57], [2.23, 3.82, 5.65], [8.62, 3.04, 10.21], [4.79, 2.89, 5.67], [2.61, 8.47, 4.51], [1.86, 0.06, 2.11], [9.81, 0.17, 3.36], [10.11, 9.45, 8.53], [9.82, 0.77, 6.22], [9.27, 7.39, 0.69], [2.52, 5.32, 8.02], [9.93, 3.79, 5.54], [5.69, 2.42, 9.35], [6.49, 6.87, 4.79], [0.25, 1.67, 8.81], [3.25, 0.76, 4.74], [7.47, 9.27, 10.18], [5.76, 0.11, 5.35], [0.47, 8.55, 2.67], [6.96, 4.45, 6.4], [8.24, 2.41, 2.06], [1.2, 6.33, 1.04], [8.31, 7.0, 8.87], [3.33, 8.2, 1.44], [0.37, 6.68, 9.14], [0.77, 6.1, 6.12], [0.95, 4.79, 3.4], [3.74, 4.28, 10.32], [1.71, 0.03, 6.76], [5.91, 10.41, 8.12], [3.55, 9.44, 9.23], [7.92, 8.83, 6.84], [6.56, 5.02, 8.93], [5.2, 0.11, 0.37], [10.41, 8.77, 5.54], [6.13, 4.13, 1.05]]}}, "density": {"method": "The volume that VASP's r²SCAN gave after the learned potential's quench.", "known_error": "Against 31 measured amorphous metals it was 3% high on average, and its root-mean-square error in a change was 9%.", "g_per_cm3": 15.6}}